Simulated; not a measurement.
{"formula": "SrYNi2P2", "space_group": "P6_3/mmc", "property": "optical response and colour of a metal", "method": {"name": "r²SCAN", "program": "dft", "known_error": "In our tests on 21 metals, its reflectance near 633 nm missed the measured one by 4 percentage points in the median, but by 19 to 28 in copper, TiN and AuAl₂, and in an earlier test by 38 in VN."}, "notes": ["The spectrum is that of independent particles, without local fields or spin–orbit coupling. The free electrons' damping isn't calculated, but taken as 0.1 eV. The transitions between bands are smeared by 0.1 eV, and their lifetimes, which would smooth peaks and dips, are left out.", "A reflectance is a flat surface's at normal incidence, and the colour is that of its mirror reflection in daylight. They and ε are means over polarisations. The film is free-standing and has that mean ε, and the sunlight is AM1.5G. The sphere is far smaller than the wavelength, and a value for a range is a mean over photon energy. The dip is the lowest clear local minimum from 390 to 750 nm, and its place is only rough.", "The lowest plasmon is taken as the first energy at which ε₁ rises through zero with an ε₂ under 2, or under 5 if that zero is sharp. The strongest peak of energy loss can lie far higher. Over 8 eV ε₁ often grazes zero, so the plasmon can be many eV wide, and another zero could have counted. Its energy hasn't been tested against measurement."], "values": {"unscreened_plasma_energy_of_free_electrons_eV": 3.66, "least_unscreened_plasma_energy_over_polarisations_eV": 0.62, "polarisation_of_plasmon_and_onset": "across c", "lowest_plasmon_eV": 15.42, "interband_onset_eV": null, "reflectance_percent": {"450 nm": 27, "550 nm": 51, "633 nm": 51, "650 nm": 49}, "permittivity_at_633_nm": {"ε1": 0.67, "ε2": 13}, "dip_in_reflectance": {"wavelength_nm": 410, "reflectance_percent": 22}, "interband_ε2": {"0.5 eV": 23, "0.75 eV": 35, "1 eV": 22, "1.25 eV": 10, "1.5 eV": 10, "2 eV": 12, "3 eV": 4.4, "5 eV": 7.1}, "colour_CIELAB": {"L*": 76, "a*": -6, "b*": 25, "C*": 26}, "sunlight_absorbed_by_an_opaque_piece_percent": 50, "daylight_through_a_10_nm_film_percent": 43, "width_of_hyperbolic_range_eV": 0.15, "absorption_of_a_small_sphere_in_water_um2_per_um3": {"400 to 700 nm": 27, "700 to 1350 nm": 7.7}, "mean_interband_ε2_from_800_to_2500_nm": 20}, "structure": {"cell": {"a": 3.897, "c": 16.687}, "sites": [["Sr", "2b", 0, 0, 0.25], ["Y", "2a", 0, 0, 0], ["Ni", "4f", "1/3", "2/3", 0.115], ["P", "4f", "1/3", "2/3", 0.6152]], "relaxed_in": "r²SCAN", "starting_structure": "a calculated one, made by putting other elements into a structure from the Materials Project or the Crystallography Open Database and relaxing it with the learned potential PET-OMat"}, "ground_state": {"method": "r²SCAN", "program": "dft", "energy_above_hull_meV_per_atom": 14, "magnetic_order": "none"}, "notes_on_the_results": {"notes": ["The free electrons' plasma energy is 3.66 eV (4.5 across c and 0.6 along c). The plasmon is given for light polarised across c, where the crystal conducts best. That polarisation's ε₁ first rises through zero at 2.66 eV, but with an ε₂ of 3.4 that is too damped to count as a plasmon. With such a loss a zero counts only if its width is under a fifth of its energy, and this one's width is 0.69 eV. The lowest zero that is sharp, or has little loss, is the plasmon at 15.42 eV.", "Up to 8 eV, the mean ε₂ of the transitions between bands has local peaks of 34 at 0.8 eV, 13 at 1.9 eV, 8.0 at 4.7 eV and 7.3 at 7.0 eV. For light polarised across c, the ε₂ of the transitions between bands is already over 1 at 0.3 eV, the lowest energy that is looked at, so no onset is given. A clear window, in which it stays under 1 just above the plasmon, is looked for only where the plasmon lies under 5 eV.", "At 633 nm, by axis, ε is −4.7 + 12i across c and 11 + 14i along c. Depending on the polarisation, it reflects 55% across c and 42% along c, a contrast of 13 points.", "Between 0.5 and 5 eV, a small sphere of it in water absorbs with its most prominent peak at 2.48 eV, where its cross-section for each volume is 44 μm² per μm³ and ε is −2.1 + 4.0i for the polarisation that absorbs most. The sphere's plasmon needs ε₁ near −3.5 and a small ε₂.", "From 0.3 eV, the lowest energy that is looked at, to 0.45 eV the crystal is hyperbolic: ε₁ is negative for one polarisation and positive for another, and in both larger in size than ε₂. The loss matters least at 0.30 eV, where ε is −158 + 81i across c and 15 + 5.3i along c. Its upper end is set by the negative ε₁, and just beyond it ε is −47 + 49i across c."]}, "run_times": {"this_property": ["r²SCAN single point with independent-particle optics (12 atoms, 363 k-points, 173 bands, k·p interpolation between the k-points): 2.1 min on 4 vCPUs (Intel Xeon)."]}}